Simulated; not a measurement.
{"formula": "La3Rh2Zn9", "space_group": "Immm", "property": "orbital make-up of the electronic states", "method": {"name": "r²SCAN, with Löwdin's projections of the states", "program": "our DFT code", "known_error": "In our tests on 61 crystals, our DFT code and VASP agreed within 0.05 eV on a centre and 1 point on a share nine times in ten, but another choice of orbitals often changes a share by 10 to 60% of itself, and typically moves a centre by 0.1 eV, or by 0.3 for an early metal's d and 0.7 for a metal's p."}, "notes": ["Our DFT code projects the states on free atoms' orbitals, made orthogonal by Löwdin's method, and our own script averages over energy, so counts and shares are approximate.", "A shell's centre is the mean energy of the middle 80% of its filled states, over all its element's atoms, and its marks are the means around their 10% and 90% points. Its count includes its share of the bonds, so a formally empty shell has one too.", "In our tests against measurement (in arXiv:1505.05245 and arXiv:2007.11150), r²SCAN put the d states of Zn and Cd 1.6 to 3.2 eV too high.", "Energies are from the Fermi level, and states are counted down to −12 eV, or −17 for La 5d and Zn 3d. A shell may have gaps between its marks, so its centre is a mean and needn't be a level. Weight in a distant band can pull a mark far out, and the centre too.", "Densities of states are of both spins, and are converged to about 5%, except beside narrow peaks and in dips. Those at the Fermi level are averaged over about 0.1 eV, so beside a steep edge they take in its tail.", "The rest of the states lies in shells that aren't named, such as most elements' outer s, or in no orbital, as between the atoms. Most metals' empty p shells aren't projected on, so their neighbours' counts and shares take in part of that weight.", "The d shell of La is wide enough to take in part of the neighbours' states, so its weight in the filled states and at the Fermi level can be too high.", "The f shell of La is empty in the free atom, so its count is mixed in from other states, and its weight in the filled states and at the Fermi level depends much on the projection."], "values": {"filled_shells": {"La 5d": {"electrons_per_atom": 2.9, "centre_eV": -2.27, "lower_mark_eV": -6.1, "upper_mark_eV": -0.3}, "La 4f": {"electrons_per_atom": 0.2, "centre_eV": -1.51, "lower_mark_eV": -5.0, "upper_mark_eV": -0.2}, "Rh 4d": {"electrons_per_atom": 8.7, "centre_eV": -2.21, "lower_mark_eV": -4.0, "upper_mark_eV": -1.0}, "Zn 3d": {"electrons_per_atom": 10.0, "centre_eV": -7.39, "lower_mark_eV": -7.8, "upper_mark_eV": -7.0}}, "states_at_the_fermi_level_per_eV_per_atom": 0.49, "mean_states_per_eV_per_atom_in_ranges_from_the_fermi_level": {"−1.5 to 0 eV": 0.54, "−0.3 to 0 eV": 0.59, "0 to 0.3 eV": 0.59, "0 to 1.5 eV": 0.52}, "shares_at_the_fermi_level_percent": {"La 5d": 42, "Rh 4d": 14, "La 4f": 4, "Zn 3d": 1, "the rest": 39}, "states_at_the_fermi_level_per_eV_per_atom_of_its_element": {"La 5d": 0.96, "La 4f": 0.1, "Rh 4d": 0.47, "Zn 3d": 0.01}}, "structure": {"cell": {"a": 4.429, "b": 9.325, "c": 12.763}, "sites": [["La", "2a", 0, 0, 0], ["La", "4i", 0, 0, 0.3058], ["Rh", "4h", 0, 0.186, 0.5], ["Zn", "2d", 0.5, 0, 0.5], ["Zn", "8l", 0, 0.2838, 0.1202], ["Zn", "8l", 0, 0.3535, 0.3396]], "relaxed_in": "r²SCAN", "starting_structure": "a calculated one from the Alexandria database"}, "ground_state": {"method": "r²SCAN", "program": "our DFT code", "energy_above_hull_meV_per_atom": 65, "magnetic_order": "none"}, "notes_on_the_results": {"notes": ["Within 1.5 eV of the Fermi level the density of states, per eV and atom and averaged over about 0.1 eV, is highest (0.81) at the lower end of that range. Within 1.5 eV of the Fermi level it is lowest (0.31) at +1.45 eV."]}, "run_times": {"this_property": ["Our DFT code, r²SCAN single point with density of states (14 atoms, 9×9×9 k-mesh, 16×16×16 k-mesh for the density of states): 98 s on 16 vCPUs (AMD EPYC)."]}}